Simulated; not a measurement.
{"formula": "Nd2CuO4", "space_group": "I4/mmm", "property": "the electronic and static permittivities, Born charges and optical vibrations at Γ", "method": {"name": "a repeat of the dielectric response, starting from the crystal as relaxed in r²SCAN", "program": "VASP 6.6.1", "the_first_calculation_was_run_in": "PBEsol+U", "as_run": ["The electronic permittivity wasn't repeated. In PBEsol+U the least direct gap is only 0.61 eV, and under 1 eV VASP's response needs more k-points than we give it time for. The ions' part of the permittivity wasn't repeated."], "the_first_calculation_in_general": "Perturbation theory gives the electronic permittivity and Born charges, without dispersion corrections. Where it can't take the ground state's functional, the crystal is relaxed in another. Harmonic vibrations give the ions' part. Against measurements, r²SCAN's electronic permittivity was typically 5% off (HSE06's 2%), at worst 31% high or 66% low, and the top frequency 3%. Across 120 crystals, r²SCAN's static permittivity was typically 4% off below 20, and 21% above. Our DFT code gives the electrons' response and force constants. A repeat uses VASP. Our own scripts take slopes where VASP gives only forces or Berry phases, impose symmetry and sum rules, find the modes, and apply Gonze and Lee's formulas.", "caveats": ["Our PAW files hold the 4f electrons of Nd in the core, as those of a trivalent ion, so its 4f moments and levels are left out unless a method treats that shell by name."]}, "notes": ["The f projector that our DFT code uses for Nd was set by agreement with VASP, so the two codes aren't wholly independent here."], "caution": "Some of these results are doubtful; see the notes after them.", "structure": {"cell": {"a": 3.947, "c": 12.282}, "sites": [["Nd", "4e", 0, 0, 0.3509], ["Cu", "2a", 0, 0, 0], ["O", "4c", 0, 0.5, 0], ["O", "4d", 0, 0.5, 0.25]], "relaxed_in": "r²SCAN", "starting_structure": "a measured one from the Crystallography Open Database"}, "values": {"lowest_optical_vibration_at_Γ_in_cm⁻¹": 121, "highest_vibration_at_Γ_without_the_longitudinal_shift_in_cm⁻¹": 504}, "notes_on_the_results": {"notes": ["The electronic permittivity wasn't repeated. In PBEsol+U the least direct gap is only 0.61 eV, and under 1 eV VASP's response needs more k-points than we give it time for. The ions' part of the permittivity wasn't repeated.", "The Born charges weren't repeated either, so only the lowest and highest transverse frequencies count as repeated.", "VASP calculated the vibrations at Γ from displacements in PBEsol+U, for the crystal as our DFT code relaxed it, in its magnetic order and averaged over that order's domains.", "Optical vibrations at Γ in cm⁻¹, each with the element that has the largest share of its kinetic energy: 121 (×2, 51% Cu), 122 (×2, 99% Nd), 131 (75% Cu), 227 (100% Nd), 263 (84% O), 266 (100% O), 280 (×2, 79% O), 347 (100% O), 361 (×2, 89% O), 493 (×2, 90% O), 503 (×2, 99% O), 504 (97% O). In a polar crystal these are the transverse frequencies."]}, "run_times": {"this_calculation": ["VASP, PBEsol+U forces in one displaced cell for Γ phonons, 9 runs (14 atoms, 200 k-points, spin-polarised): 3.9 to 9.3 min each on 16 vCPUs, summing to 54 min."]}}